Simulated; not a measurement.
{"formula": "SrVO2(SeO3)F", "space_group": "Pbca", "property": "point defect", "of": {"defect": "N on O's site", "site": ["O", "8c", 0.2288, 0.0387, 0.0575]}, "method": {"name": "DD-RSH-CAM supercell at one k-point, with the atoms held where r²SCAN left them after a search in PBEsol, and corrected for its size", "program": "VASP 6.6.1, with our DFT code for the band gap and the permittivities, and pydefect 0.10.1 for the correction", "known_error": "Four deep acceptors' levels were 0.4 to 1.2 eV deeper than measured."}, "notes": ["The remaining notes are on the crystal's structure and ground state.", "In our tests on thirteen oxides of pentavalent V, the gap in r²SCAN was from 13% narrower than the measured one to 30% wider, and more often wider."], "caution": "Some of these results are doubtful; see the notes after them.", "structure": {"cell": {"a": 8.033, "b": 12.888, "c": 9.806}, "sites": [["Sr", "8c", 0.136, 0.1792, 0.2341], ["V", "8c", 0.0862, 0.5962, 0.9511], ["Se", "8c", 0.1707, 0.5915, 0.5542], ["O", "8c", 0.0484, 0.0158, 0.373], ["O", "8c", 0.1284, 0.6122, 0.391], ["O", "8c", 0.1363, 0.1545, 0.5692], ["O", "8c", 0.1859, 0.6684, 0.8428], ["O", "8c", 0.2288, 0.0387, 0.0575], ["F", "8c", 0.0982, 0.7011, 0.1061]], "relaxed_in": "r²SCAN", "starting_structure": "a measured one from the Crystallography Open Database"}, "values": {"host_band_gap_eV": 6.34, "stable_charges": [3, 2, 1, 0, -1], "further_charges_may_be_stable": true, "transition_levels": [{"charges": "+3/+2", "above_valence_band_eV": 1.76, "below_conduction_band_eV": 4.58}, {"charges": "+2/+1", "above_valence_band_eV": 2.02, "below_conduction_band_eV": 4.32}, {"charges": "+1/0", "above_valence_band_eV": 2.98, "below_conduction_band_eV": 3.36}, {"charges": "0/-1", "above_valence_band_eV": 3.57, "below_conduction_band_eV": 2.77}]}, "ground_state": {"method": "r²SCAN", "program": "our DFT code", "energy_above_hull_meV_per_atom": 0, "magnetic_order": "none"}, "notes_on_the_results": {"notes": ["Charges from +3 to −1 were calculated, in a supercell of 144 atoms whose images lie 12.7 Å apart. There, at one mean-value k-point, away from Γ, VASP relaxed 17 defect structures with PBEsol, and then, with r²SCAN, the best at each charge that the defect held. A relaxation stops, often at its first step in the second functional, once it is predicted to gain under 4 meV more in the first or 8 meV in the second, and that gain is counted. One that runs out of steps may have up to 50 meV left. The size correction (after Kumagai and Oba) uses a static permittivity of 7.0 to 12.9 by axis. Of three sites it is on the one that is lowest at a charge of −1, by 0.48 and 0.54 eV in PBEsol. Its other charges were started only there, and on another site its levels may differ. Of the five sites that O has, only three were calculated.", "VASP then ran DD-RSH-CAM on five of the defect's structures and on the perfect cell, with the atoms held. Those are the states that were stable in r²SCAN or might become so, and the hybrid hasn't tested any other charge. The valence-band top is the perfect cell's highest level, moved by r²SCAN's step from its k-point to the true top, and the gap of 6.3 eV is DD-RSH-CAM's by our DFT code. DD-RSH-CAM's share of exact exchange falls from 100% at short range to 30% at long range, which is the inverse of the crystal's electronic permittivity, and is half way between at 0.4 Å. Where a band edge is made of d levels whose shell isn't full, DD-RSH-CAM's gap can be far too wide: by 1 to 3 eV in the monoxides from MnO to NiO (Liu et al., 2020, J. Phys.: Condens. Matter 32, 015502). In our tests it is 0.7 eV too wide in TiO₂, whose shell is empty, and in LiCoO₂, whose cobalt has no moment, it is 6.5 eV where HSE06 gives 4.2.", "As the Fermi level rises through the gap, the defect's charge goes from +3 to +2, then +1, then 0, then −1. (+3/+2) lies 1.76 eV above the valence-band top and 4.58 eV below the conduction-band bottom. (+2/+1) lies 2.02 eV above the valence-band top and 4.32 eV below the conduction-band bottom. (+1/0) lies 2.98 eV above the valence-band top and 3.36 eV below the conduction-band bottom. (0/−1) lies 3.57 eV above the valence-band top and 2.77 eV below the conduction-band bottom.", "Counting from the valence-band top, the study from r²SCAN's energies, in HSE06's gap of 4.5 eV, has (+3/+1) at 0.96 eV; (+1/0) at 1.99 eV; (0/−1) at 2.17 eV. That puts (+3/+1) 3.53 eV, (+1/0) 2.50 eV and (0/−1) 2.32 eV below HSE06's conduction-band bottom.", "At a charge of −1, it has 1 Se at 1.72 Å, 1 V at 1.88 Å and 1 Sr at 2.57 Å, where O had 1 Se at 1.74 Å, 1 V at 1.96 Å and 1 Sr at 2.61 Å. At a charge of 0, with one unpaired electron and 53% of the atoms' spin on one N, it has 1 Se at 1.80 Å, 1 V at 1.98 Å and 1 Sr at 2.65 Å, where O had 1 Se at 1.74 Å, 1 V at 1.96 Å and 1 Sr at 2.61 Å. At a charge of +1, it has 1 O at 1.41 Å, 1 V at 1.98 Å and 1 Sr at 2.78 Å, where O had 1 Se at 1.74 Å, 1 V at 1.96 Å and 1 Sr at 2.61 Å (of which 1 Se is now 1.95 Å away), and lies 0.7 Å off the site, and one O atom has moved 0.7 Å towards the defect's site. At a charge of +2, with one unpaired electron and 51% of the atoms' spin on one N, it has 1 O at 1.31 Å and 1 V at 2.05 Å, where O had 1 Se at 1.74 Å, 1 V at 1.96 Å and 1 Sr at 2.61 Å (of which 1 Sr is now 3.08 Å away and 1 Se is now 2.09 Å away), and lies 0.8 Å off the site, and one O atom has moved 0.8 Å towards the defect's site. At a charge of +3, it has 2 O at 1.29 to 1.36 Å, where O had 1 Se at 1.74 Å, 1 V at 1.96 Å and 1 Sr at 2.61 Å (of which 1 Sr is now 3.28 Å away, 1 V is now 2.18 Å away and 1 Se is now 2.58 Å away), and lies 1.6 Å off the site, and one F atom has moved 2.2 Å off its site.", "At a charge of +3, DD-RSH-CAM leaves a force of 2.9 eV/Å, net of any in the perfect cell, on an atom, so that state might gain up to some tenths of an eV by relaxing.", "No charge more positive than +3 was calculated, though it may reach one, so a level may be missing. Only the nearest neighbours are listed, so longer bonds may be left out."]}, "run_times": {"this_property": ["Our DFT code, r²SCAN DFPT permittivity and Born charges with their ground state (72 atoms, 12 k-points, further k-points of its own for the field's response): 85 s on 16 vCPUs (AMD EPYC).", "Our DFT code, RPA@r²SCAN dielectric matrix at one q-point with its ground state (72 atoms, 1 k-point, 4,235 empty bands, 100 eV screening cutoff): 7.4 min on 16 vCPUs (AMD EPYC).", "Our DFT code, DD-RSH-CAM single point (72 atoms, 4 k-points): 5.2 min on 32 vCPUs (AMD EPYC).", "Our DFT code, DD-RSH-CAM's screened stand-in single point with band energies (72 atoms, 4 k-points, bands at 1 k-point): 5.4 min on 32 vCPUs (Intel Xeon).", "Our DFT code, r²SCAN single point (72 atoms, 12 k-points): 19 s on 16 vCPUs (AMD EPYC).", "Our DFT code, HSE06 single point with band energies (72 atoms, 4 k-points, bands at 1 k-point): 4.0 min on 32 vCPUs (AMD EPYC).", "Our DFT code, r²SCAN single point with band energies (72 atoms, 24 k-points, bands at 4 k-points): 27 s on 16 vCPUs (AMD EPYC).", "Our DFT code, r²SCAN DFPT Γ-point phonons, permittivity and Born charges with their ground state (72 atoms, 12 k-points, further k-points of its own for the field's response): 7.2 min on 16 vCPUs (AMD EPYC).", "pydefect, finite-size charge corrections, 24 runs: 2 to 5 s each on 4 vCPUs, summing to 74 s.", "Its runs, timed or not, include those on the perfect crystal, and the semilocal search for the defect's structures."]}}